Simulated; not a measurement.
{"formula": "MgIrO4", "space_group": "Pnc2", "property": "orbital make-up of the electronic states", "method": {"name": "r²SCAN, with Löwdin's projections of the states", "program": "our DFT code", "known_error": "In our tests on 61 crystals, our DFT code and VASP agreed within 0.05 eV on a centre and 1 point on a share nine times in ten, but another choice of orbitals often changes a share by 10 to 60% of itself, and typically moves a centre by 0.1 eV, or by 0.3 for an early metal's d and 0.7 for a metal's p."}, "notes": ["Our DFT code projects the states on free atoms' orbitals, made orthogonal by Löwdin's method, and our own script averages over energy, so counts and shares are approximate.", "A shell's centre is the mean energy of the middle 80% of its filled states, over all its element's atoms, and its marks are the means around their 10% and 90% points. Its count includes its share of the bonds, so a formally empty shell has one too.", "What a shell has below the lowest energy that is counted, as in the 2s bands of N, O and F, is left out, so its count can be short.", "Energies are from the Fermi level, and states are counted down to −12 eV. A shell may have gaps between its marks, so its centre is a mean and needn't be a level. Weight in a distant band can pull a mark far out, and the centre too.", "Densities of states are of both spins, and are converged to about 5%, except beside narrow peaks and in dips. Those at the Fermi level are averaged over about 0.1 eV, so beside a steep edge they take in its tail.", "The rest of the states lies in shells that aren't named, such as most elements' outer s, or in no orbital, as between the atoms. Most metals' empty p shells aren't projected on, so their neighbours' counts and shares take in part of that weight.", "These states are calculated without spin–orbit coupling, which would split Ir 5d.", "The remaining notes are on the crystal's structure and ground state.", "Without a U, r²SCAN can turn an insulating oxide or halide with moments into a metal.", "The magnetic orders were compared without spin–orbit coupling, which is strong on Ir, and can change which is lowest.", "r²SCAN can give a metal moments that are too large, or that the real one lacks, and can choose the wrong order."], "caution": "The crystal's structure or ground state is in some doubt; see the notes after the results.", "values": {"filled_shells": {"Ir 5d": {"electrons_per_atom": 6.1, "centre_eV": -4.83, "lower_mark_eV": -7.6, "upper_mark_eV": -0.5}, "O 2p": {"electrons_per_atom": 4.9, "centre_eV": -3.6, "lower_mark_eV": -6.9, "upper_mark_eV": -1.1}}, "states_at_the_fermi_level_per_eV_per_atom": 0.1, "mean_states_per_eV_per_atom_in_ranges_from_the_fermi_level": {"−1.5 to 0 eV": 0.43, "−0.3 to 0 eV": 0.48, "0 to 0.3 eV": 0.092, "0 to 1.5 eV": 0.33}, "shares_at_the_fermi_level_percent": {"O 2p": 60, "Ir 5d": 37, "the rest": 2}, "states_at_the_fermi_level_per_eV_per_atom_of_its_element": {"Ir 5d": 0.24, "O 2p": 0.095}}, "structure": {"cell": {"a": 5.171, "b": 4.481, "c": 5.521}, "sites": [["Mg", "2a", 0, 0, 0], ["Ir", "2b", 0.5, 0, 0.2959], ["O", "4c", 0.1894, 0.2141, 0.2828], ["O", "4c", 0.3434, 0.745, 0.542]], "relaxed_in": "r²SCAN", "starting_structure": "a calculated one from the Alexandria database"}, "ground_state": {"method": "r²SCAN", "program": "our DFT code", "energy_above_hull_meV_per_atom": 53, "magnetic_order": "antiferromagnetic"}, "notes_on_the_results": {"notes": ["Within 1.5 eV of the Fermi level the density of states, per eV and atom and averaged over about 0.1 eV, is highest (0.88) at +1.10 eV. It stays above half of that from +0.83 to +1.28 eV. Within 1.5 eV of the Fermi level it is lowest (0.002) at the upper end of that range.", "The remaining notes are on the crystal's structure and ground state.", "A non-collinear magnetic order, of which none was calculated, is likely to be lower.", "In its magnetic order, a distortion shifts atoms by up to 0.01 Å, which is averaged out in the structure that is given.", "Spin–orbit coupling takes the ground state's density of states at the Fermi level from 0.10 to 0.15 per eV per atom."]}, "run_times": {"this_property": ["Our DFT code, r²SCAN single point with density of states (24 atoms, 252 k-points, 1,200-point k-mesh for the density of states, spin-polarised): 2.1 min on 16 vCPUs (AMD EPYC)."]}}